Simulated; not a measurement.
{"formula": "TiNF", "space_group": "Pmmn", "property": "electric field gradients and quadrupole couplings", "method": {"name": "r²SCAN+rVV10", "program": "dft", "known_error": "In our tests on 74 crystals, 83 quadrupole couplings of various elements lay typically 10% from the measured ones, and within 25% four times in five, though small ones can be far off."}, "notes": ["The gradients are for atoms at rest. Vzz is the tensor's principal value of largest size. A coupling is the size of eQVzz/h, for the isotope's tabulated quadrupole moment Q (Stone, IAEA, INDC(NDS)-0833, 2021)."], "caution": "Some of these results are doubtful; see the notes after them.", "structure": {"origin_choice": 2, "cell": {"a": 3.049, "b": 3.927, "c": 5.692}, "sites": [["Ti", "2a", 0.25, 0.25, 0.1435], ["N", "2b", 0.25, 0.75, 0.082], ["F", "2b", 0.25, 0.75, 0.6233]], "relaxed_in": "r²SCAN+rVV10", "starting_structure": "a calculated one from the Alexandria database"}, "values": {"sites": {"Ti": {"Vzz_1e21_V_per_m2": 4.18, "asymmetry": 0.66, "isotope": "49Ti", "quadrupole_coupling_size_MHz": 25.0, "highest_NQR_line_MHz": 5.11}, "N": {"Vzz_1e21_V_per_m2": -0.4, "asymmetry": 0.13, "Vzz_axis": "along c", "isotope": "14N", "quadrupole_coupling_size_MHz": 0.2, "highest_NQR_line_MHz": 0.156}, "F": {"Vzz_1e21_V_per_m2": -3.99, "asymmetry": 0.93}}}, "ground_state": {"method": "r²SCAN+rVV10", "program": "dft", "energy_above_hull_meV_per_atom": 60, "magnetic_order": "none"}, "notes_on_the_results": {"notes": ["By Löwdin's projections, N's p orbital along the axis of Vzz holds 1.41 electrons, and the two across it 1.38 each on average. These counts move charge from anions to cations, so they compare only between sites with like neighbours, and to about 0.03 electron. In our tests an imbalance of under 0.2 electron followed the gradient poorly.", "Where the asymmetry is near 1, Vzz's sign and axis say little.", "The remaining notes are on the crystal's structure and ground state.", "Another structure of this formula, one built by analogy with a form of ZrNF, in space group P4/nmm, lies 22 meV per atom below the crystal.", "At its size, the gap in r²SCAN+rVV10 is typically 20 to 40% too narrow, by our tests, and can be under half the real one."]}, "run_times": {"this_property": ["r²SCAN+rVV10 single point with electric field gradients (6 atoms, 540 k-points): 9 s on 4 vCPUs (AMD EPYC).", "r²SCAN+rVV10 single point (6 atoms, 540 k-points): 10 s on 4 vCPUs (AMD EPYC).", "Together these used 76 vCPU-seconds."]}}